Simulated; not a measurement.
{"formula": "Nb4GaSnC2", "space_group": "P-6m2", "property": "Mössbauer parameters", "of": {"nucleus": "119Sn"}, "method": {"name": "r²SCAN", "program": "dft", "known_error": "In our tests its isomer shifts missed 27 measured ones by 0.12 mm/s on average, and its splittings were typically a quarter off, and too large for tin(II)."}, "notes": ["The parameters are for atoms at rest. Velocities are for the γ ray of 23.87 keV. The splitting has the sign of eQVzz, for the excited level's tabulated quadrupole moment Q of −132 mb (Stone, IAEA, INDC(NDS)-0833, 2021).", "The isomer shift is against CaSnO₃ or SnO₂, from the density at the nucleus by a straight line that is fitted to the measured shifts of 27 sites. How well it ranks similar crystals hasn't been tested.", "Spin–orbit coupling is left out, which can move the gradients at and beside Sn. In our tests it moved some heavy elements' by next to nothing, and Bi's in Bi₂Se₃ by over half."], "structure": {"cell": {"a": 3.198, "c": 13.68}, "sites": [["Nb", "2g", 0, 0, 0.3294], ["Nb", "2h", "1/3", "2/3", 0.1561], ["Ga", "1a", 0, 0, 0], ["Sn", "1d", "1/3", "2/3", 0.5], ["C", "2i", "2/3", "1/3", 0.2426]], "relaxed_in": "r²SCAN", "starting_structure": "a calculated one from the Open Quantum Materials Database"}, "values": {"sites": {"Sn": {"isomer_shift_mm_per_s": 1.94, "quadrupole_splitting_mm_per_s": 2.11, "Vzz_1e21_V_per_m2": -25.4, "asymmetry": 0, "Vzz_axis": "along c"}}}, "ground_state": {"method": "r²SCAN", "program": "dft", "energy_above_hull_meV_per_atom": 9, "magnetic_order": "none"}, "notes_on_the_results": {"notes": ["By Löwdin's projections, Sn's valence shell holds 1.35 s and 2.77 p electrons, of which the p orbital along the axis of Vzz holds 1.14 electrons, and the two across it 0.81 each on average. These counts move charge from anions to cations, so they compare only between sites with like neighbours, and to about 0.03 electron. In our tests such counts followed large changes of a gradient, but not always those of about 10%. In a few test crystals an s electron was worth about +3.6 mm/s of shift, and a p electron −0.4."]}, "run_times": {"this_property": ["r²SCAN single point with electric field gradients (8 atoms, 4,056 k-points): 19 s on 16 vCPUs (AMD EPYC).", "r²SCAN single point with electric field gradients (8 atoms, 2,000 k-points): 24 s on 4 vCPUs (AMD EPYC).", "r²SCAN single point (8 atoms, 1,024 k-points): 31 s on 4 vCPUs (AMD EPYC).", "Together these used 8.7 vCPU-minutes."]}}